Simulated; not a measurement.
{"formula": "FeGa2SeS3", "space_group": "P1", "property": "effective masses", "method": {"name": "r²SCAN without spin–orbit coupling or phonons, as the bare bands' conductivity masses, averaged over each edge's carriers at 300 K", "program": "The DFT code and BoltzTraP2 26.3.1"}, "notes": ["A carrier's mass is the harmonic mean over directions.", "The distance to the next band is the least at one k-point, among the states within 0.1 eV of the edge.", "The moments are held in their order, which a real crystal may have lost at 300 K. Another order, even of nearly the same energy, can halve or double a heavy mass.", "The remaining notes are on the crystal's structure and ground state.", "r²SCAN can choose the wrong magnetic order, or give one to a crystal that really has none."], "caution": "Some of these results are doubtful; see the notes after them.", "values": {"electron_mass_mₑ": 3.1, "electron_masses_by_direction_mₑ": {"at 20° from c": 1.6, "at 5° from a": 3.1, "at 2° from the normal to the ac plane": 26}, "electron_density_of_states_mass_mₑ": 3.4, "effective_density_of_conduction_states_at_300_K_per_cm3": 1.6e+20, "distance_to_the_next_conduction_band_of_its_spin_eV": 0.49, "hole_mass_mₑ": 5.4, "hole_masses_by_direction_mₑ": {"at 3° from a": 2.0, "at 22° from [1−11]": 25, "at 13° from the normal to the ac plane": 47}, "hole_density_of_states_mass_mₑ": 7.4, "effective_density_of_valence_states_at_300_K_per_cm3": 5.1e+20, "distance_to_the_next_valence_band_of_its_spin_eV": 0.94}, "structure": {"cell": {"a": 5.407, "b": 5.491, "c": 6.4, "alpha": 114.37, "beta": 114.25, "gamma": 90.8}, "sites": [["Fe", "1a", 0, 0, 0], ["Ga", "1a", 0.2315, 0.745, 0.4884], ["Ga", "1a", 0.485, 0.5052, 0.9918], ["Se", "1a", 0.6152, 0.1326, 0.7213], ["S", "1a", 0.112, 0.62, 0.7393], ["S", "1a", 0.3656, 0.3847, 0.2469], ["S", "1a", 0.8616, 0.8703, 0.2457]], "relaxed_in": "r²SCAN", "starting_structure": "a calculated one from the Open Quantum Materials Database"}, "ground_state": {"method": "r²SCAN", "program": "dft", "energy_above_hull_meV_per_atom": 15, "magnetic_order": "antiferromagnetic"}, "notes_on_the_results": {"notes": ["The gap of these bands, 0.62 eV, is well under HSE06's, 2.79, but HSE06 can overstate the gaps of such compounds, so either may be the nearer.", "The magnetic cell is twice as large as the crystal's primitive cell. That folds the bands, so the next band can be the same one, brought from another wavevector.", "The remaining notes are on the crystal's structure and ground state.", "Without a U, the gap in r²SCAN of a compound with moments on an open d shell can be several times too narrow."], "on_the_method": {"known_error": "We have no test on magnets or on bands as narrow as its electrons' and holes', whose masses depend strongly on the functional, and whose real carriers often hop as small polarons."}}, "run_times": {"this_property": ["r²SCAN single point with band energies, 5 runs (14 atoms, 147 k-points, spin-polarised): from 69 s (bands at 115 k-points) to 1.9 min (bands at 320 k-points) on 16 vCPUs (AMD EPYC), summing to 7.2 min.", "BoltzTraP2, band interpolation and Boltzmann transport (14 atoms, 6 bands, 474 irreducible k-points): 7 s on 4 vCPUs (Intel Xeon).", "Together these used 1.9 vCPU-hours."]}}